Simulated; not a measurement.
{"title": "SiCl₄(g) + H* → SiCl₃* + HCl(g), at a surface Si atom on H-covered Si(111)", "sort": "exchange with a surface group", "process": "epitaxy on Si from the vapour, or its doping, pretreatment or contamination", "equation": "SiCl₄(g) + H* → SiCl₃* + HCl(g)", "surface": "H-covered Si(111): unreconstructed. Each dangling bond bears H. The site is a surface Si atom. In the equation, * marks a group on the surface.", "molecules": ["silicon tetrachloride"], "series": [{"series": "exchange with a surface group, as the reaction changes (crystal: Si; face: (111); cover of the other sites: H; at a surface Si atom)", "what_changes": "the reaction", "here": "SiCl₄(g) + H* → SiCl₃* + HCl(g)"}, {"series": "exchange with a surface group, as the face changes (reaction: SiCl₄(g) + H* → SiCl₃* + HCl(g); crystal: Si; cover of the other sites: H)", "what_changes": "the face", "here": "(111), at a surface Si atom"}, {"series": "exchange with a surface group, as the crystal changes (reaction: SiCl₄(g) + H* → SiCl₃* + HCl(g); face: (111); cover of the other sites: H)", "what_changes": "the crystal", "here": "Si, at a surface Si atom"}], "method": {"slab": "The slab has 8 atomic layers, and was built at the bulk's r²SCAN+rVV10 lattice constants. Its lowest two layers are held, as is the underside's ending of H. The top's reconstruction and cover were chosen, and weren't tested against others. For this record DFT relaxed all but the 27 held atoms of the slab's 90 (Si₇₂H₁₈), in a periodic cell of 11.53 by 11.53 Å at 120° (1.15 nm²) that is 30 Å high. Any DFT that went into making the slab beforehand, as for its lattice constants, was done in our DFT code, another plane-wave PAW code.", "dft": "Plane-wave PAW DFT in VASP 6.6.1, with a cutoff of 500 eV, a 2×2 mesh of k-points shifted from Γ by 0.5 and 0.5 of a step, Gaussian smearing of 0.02 eV and a dipole correction. Each gas is one molecule in a box, at the same cutoff. The PAW datasets are VASP's Cl_h, H_GW and Si, whose projectors are applied in real space on slabs. Structures were converged on r²SCAN+rVV10's own forces, to 0.03 eV/Å unless a doubt says otherwise, by our optimiser, in which a learned potential only chooses the next point. Each energy is then a single point from a fresh start, with its total moment held at a whole number. Where a closed shell on a slab had orbitals that polarise easily, or a narrow gap, a start with opposed moments was tried too, and a triplet if that won, if the gap was narrow or, in r²SCAN+rVV10, if one atom had filled and empty levels close together. A molecule with a small gap was tried at other total moments. Other methods began from r²SCAN+rVV10's moments, and on a slab kept an open shell's total. The lowest state is given, and that search can miss a lower one. The values in HSE06-D3(BJ), rev-vdW-DF2 and RPBE are such single points on r²SCAN+rVV10's structures, and not those methods' own minima or saddles. RPBE has no dispersion term, so can put a state that dispersion binds, as it does a large adsorbed molecule, far too high. Short launches in RPBE start each run, seed its spins, and print the charges of r²SCAN+rVV10's orbitals, which they then hold still. Their energies and forces, of which VASP can warn, aren't used.", "search": "Paths were searched with the potential PET-MAD (PET-MAD-S 1.6, learned from r²SCAN without spin), with D3(BJ) added. From 1 choice of reacting atoms it relaxed 290 poses with the bonds half made, tried to climb from 8 of them to saddles, and drove the bonds from 30 other starts, and found 7 paths, repeats included. One of the lowest paths was then tried in DFT. Each saddle has a negative curvature in DFT, and was followed down on both sides. A lower path, or another reaction altogether, may exist. Any barrier between the gas and the path's start wasn't searched for in DFT.", "clusters": "A value “on a cluster” is the slab's in HSE06-D3(BJ), plus the named method's less HSE06-D3(BJ)'s on H10Cl4Si5, which is cut from each structure around the reacting atoms, with H on its 9 cut bonds. A gas is its own cluster. Those runs are PySCF's, all-electron and scalar-relativistic (X2C), with density fitting and no counterpoise correction. The functionals are in x2c-TZVPPall with added diffuse functions, and the VV10 and rVV10 terms are evaluated on densities that were converged without them. CCSD(T) is on restricted Hartree–Fock orbitals in x2c-TZVPPall, with a frozen core, and without the empty natural orbitals that MP2 and HSE06 hardly fill. MP2 adds those orbitals and the step to x2c-QZVPPall with diffuse functions, without extrapolating. Whatever the cluster leaves out, such as most of a molecule's binding by dispersion, stays the hybrid's. As a test of the cut, the change from r²SCAN+rVV10 to HSE06-D3(BJ) in the barrier differs by 0.06 eV between cluster and slab, or 2% of that value. In six other cases, ωB97M-V's values on a cluster lay a mean 0.07 eV (6%) from its values on the whole slab in our DFT code, mostly binding more, and 0.19 eV (25%) for one adsorption.", "zero_point_terms": "They are harmonic, from the vibrations of 10 atoms at and around the reacting bonds, with all the others held. Each is for r²SCAN+rVV10's own states, and needn't suit a method whose value is between others. DFT's are from central differences of 0.03 Å, which soften the turning of an X–H, so that a free H₂'s or HF's reads up to about 200i cm⁻¹. "}, "known_errors": ["This sort of step hasn't been checked against measurements. Where 17 of our saddles' energies from the gas were set against experiments, mostly for small molecules on silicon and metals, r²SCAN+rVV10 was off by 0.38 eV on average (70% of their mean size), and too low in 16. On the same structures the error was 0.30 eV (55%) in rev-vdW-DF2, 0.28 eV (51%) in RPBE. These checks, and any counts of repeated searches, are from calculations in our DFT code, another code. On our DFT code's structures for 81 cases, VASP's barriers and energies differed from that code's by a mean 0.016 eV in r²SCAN+rVV10 (1.4% of their mean size), by 0.009 eV or less in HSE06-D3(BJ) and RPBE (under 1%), and by 0.031 eV in rev-vdW-DF2 (3%). In the 38 quickest of 64 cases that were repeated whole, r²SCAN+rVV10's values differed by a median 0.013 eV (1%). But three of those searches ended with another path or site, and had values up to fourfold, or 1.5 eV, apart.", "In 94 random steps of this kind, a second search with two to four times the tries found a path more than 0.1 eV lower, or one with no barrier, in 6, where barriers averaged 1.0 eV. Six slower ones hadn't ended, and neither search can find a mechanism that wasn't among its routes.", "In our DFT code, a finer k-mesh moved barriers and reaction energies by under 0.01 eV on average (under 1%), and by 0.17 eV at most.", "Energies are electronic ones, extrapolated to no smearing, with no zero-point, thermal or entropy terms and no spin–orbit coupling. They hold for this slab and coverage, and the slab's size wasn't varied for this case."], "reacting_bonds": {"site_and_mechanism": "the two bonds swap partners", "bonds_to_form": ["Si91–Si5", "Cl92–H89"], "bonds_to_break": ["Si91–Cl92", "Si5–H89"]}, "outcome": "One saddle was found on the path.", "values": [{"quantity": "barrier", "definition": "The energy of the saddle less that of the adsorbed complex. The path itself starts 0.08 eV above the latter, and no barrier between those two was calculated.", "eV": {"r²SCAN+rVV10": 2.67, "CCSD(T) on a cluster": 2.98, "HSE06-D3(BJ)": 2.63, "rev-vdW-DF2": 2.41, "RPBE": 3.09, "ωB97M-V on a cluster": 2.95}, "agreement": "The slab's 3 methods with dispersion span 0.26 eV, or 10% of r²SCAN+rVV10's value.", "zero_point_term_to_add_eV": {"r²SCAN+rVV10": -0.09}}, {"quantity": "saddle's energy from the gas", "definition": "The energy of the saddle less that of the reactants apart. It's negative where the saddle lies below the gas's level.", "eV": {"r²SCAN+rVV10": 2.39, "CCSD(T) on a cluster": 2.59, "HSE06-D3(BJ)": 2.22, "rev-vdW-DF2": 2.1, "RPBE": 3.25, "ωB97M-V on a cluster": 2.56}, "agreement": "The slab's 3 methods with dispersion agree on the sign, and span 0.29 eV, or 12% of r²SCAN+rVV10's value. RPBE, without dispersion, has the same sign as r²SCAN+rVV10.", "zero_point_term_to_add_eV": {"r²SCAN+rVV10": -0.08}}, {"quantity": "reverse barrier", "definition": "The energy of the saddle less that of the path's end.", "eV": {"r²SCAN+rVV10": 2.05, "CCSD(T) on a cluster": 2.4, "HSE06-D3(BJ)": 2.21, "rev-vdW-DF2": 1.92, "RPBE": 2.2, "ωB97M-V on a cluster": 2.34}, "agreement": "The slab's 3 methods with dispersion span 0.29 eV, or 14% of r²SCAN+rVV10's value.", "zero_point_term_to_add_eV": {"r²SCAN+rVV10": -0.06}}, {"quantity": "largest rise", "definition": "Each method's own largest rise from one state to a later one, between the reactants and the products, among the states that it calculated. In r²SCAN+rVV10 it's from the adsorbed complex to the saddle.", "eV": {"r²SCAN+rVV10": 2.67, "CCSD(T) on a cluster": 2.98, "HSE06-D3(BJ)": 2.63, "rev-vdW-DF2": 2.41, "RPBE": 3.25, "ωB97M-V on a cluster": 2.95}, "agreement": "The slab's 3 methods with dispersion span 0.26 eV, or 10% of r²SCAN+rVV10's value.", "zero_point_term_to_add_eV": {"r²SCAN+rVV10": -0.09}}, {"quantity": "adsorption energy", "definition": "The energy of the adsorbed complex less that of the reactants apart. It's negative where the gas binds, before it reacts. Only places near the reacting sites were searched.", "eV": {"r²SCAN+rVV10": -0.28, "CCSD(T) on a cluster": -0.39, "HSE06-D3(BJ)": -0.42, "rev-vdW-DF2": -0.31, "RPBE": 0.16, "ωB97M-V on a cluster": -0.39}, "agreement": "The slab's 3 methods with dispersion agree on the sign, and span 0.14 eV, or 50% of r²SCAN+rVV10's value. RPBE, without dispersion, has the opposite sign to r²SCAN+rVV10.", "zero_point_term_to_add_eV": {"r²SCAN+rVV10": 0.01}}, {"quantity": "reaction energy", "definition": "The energy of the products apart less that of the reactants apart. It's negative where the step releases energy. The surface after was relaxed from this path's end, and may not be in its lowest form.", "eV": {"r²SCAN+rVV10": 0.55, "CCSD(T) on a cluster": 0.38, "HSE06-D3(BJ)": 0.23, "rev-vdW-DF2": 0.39, "RPBE": 0.99, "ωB97M-V on a cluster": 0.42}, "agreement": "The slab's 3 methods with dispersion agree on the sign, and span 0.32 eV, or 58% of r²SCAN+rVV10's value. RPBE, without dispersion, has the same sign as r²SCAN+rVV10.", "zero_point_term_to_add_eV": {"r²SCAN+rVV10": -0.05}}, {"quantity": "reaction energy to the lowest product found", "definition": "The same equation's energy, to the lowest product of a separate search over sites and conformers, which a learned potential proposed and DFT relaxed. No path to that product was calculated. This case's series take this value. In it Si5 is bonded to Si91, Si17, Si14 and Si18; Si91 is bonded to Cl93, Cl94, Cl95 and Si5.", "eV": {"r²SCAN+rVV10": 0.5, "HSE06-D3(BJ)": 0.17, "rev-vdW-DF2": 0.34, "RPBE": 0.97}, "agreement": "The slab's 3 methods with dispersion agree on the sign, and span 0.33 eV, or 66% of r²SCAN+rVV10's value. RPBE, without dispersion, has the same sign as r²SCAN+rVV10."}, {"quantity": "reaction energy before anything leaves", "definition": "The energy of the path's end less that of the reactants apart.", "eV": {"r²SCAN+rVV10": 0.35, "CCSD(T) on a cluster": 0.19, "HSE06-D3(BJ)": 0.0, "rev-vdW-DF2": 0.18, "RPBE": 1.05, "ωB97M-V on a cluster": 0.22}, "agreement": "The slab's 3 methods with dispersion span 0.35 eV, or 100% of r²SCAN+rVV10's value. RPBE, without dispersion, has the same sign as r²SCAN+rVV10.", "zero_point_term_to_add_eV": {"r²SCAN+rVV10": -0.02}}, {"quantity": "desorption energy of what leaves", "definition": "The energy of the products apart less that of the path's end. It includes the surface's relaxation afterwards, and no barrier to it was searched for.", "eV": {"r²SCAN+rVV10": 0.2, "CCSD(T) on a cluster": 0.2, "HSE06-D3(BJ)": 0.23, "rev-vdW-DF2": 0.21, "RPBE": -0.06, "ωB97M-V on a cluster": 0.2}, "agreement": "The slab's 3 methods with dispersion agree on the sign, and span 0.03 eV, or 15% of r²SCAN+rVV10's value. RPBE, without dispersion, has the opposite sign to r²SCAN+rVV10.", "zero_point_term_to_add_eV": {"r²SCAN+rVV10": -0.03}}], "rate_constants": {"about": "log₁₀ of rates in s⁻¹ over one saddle at one site, by harmonic transition-state theory. Each takes its method's energies, and r²SCAN+rVV10's quantum vibrations of the atoms that the zero-point terms cover, with those under 50 cm⁻¹ raised to that. The spread is that of the methods with dispersion. It isn't the whole error, since tunnelling, other paths, anharmonic motion and the other atoms' entropy are left out. None is given where a barrier is too low for the theory, or from a molecule that the method binds by under 3kT. They haven't been checked against measurements, and aren't rates of growth or etching.", "tables": [{"of": "From the gas over the saddle. It's for a free site and an ideal gas at 1 Torr, and holds while adsorbed molecules mostly desorb again. None is given where they would mostly fill the site.", "rates": [{"celsius": 400, "log10_per_second": {"r²SCAN+rVV10": -15.5, "CCSD(T) on a cluster": -17.0, "HSE06-D3(BJ)": -14.2, "rev-vdW-DF2": -13.4, "RPBE": -22.0, "ωB97M-V on a cluster": -16.8}, "spread_in_decades": 3.6}, {"celsius": 600, "log10_per_second": {"r²SCAN+rVV10": -11.3, "CCSD(T) on a cluster": -12.4, "HSE06-D3(BJ)": -10.3, "rev-vdW-DF2": -9.6, "RPBE": -16.3, "ωB97M-V on a cluster": -12.3}, "spread_in_decades": 2.8}, {"celsius": 800, "log10_per_second": {"r²SCAN+rVV10": -8.6, "CCSD(T) on a cluster": -9.5, "HSE06-D3(BJ)": -7.8, "rev-vdW-DF2": -7.2, "RPBE": -12.6, "ωB97M-V on a cluster": -9.4}, "spread_in_decades": 2.3}, {"celsius": 1000, "log10_per_second": {"r²SCAN+rVV10": -6.7, "CCSD(T) on a cluster": -7.5, "HSE06-D3(BJ)": -6.0, "rev-vdW-DF2": -5.5, "RPBE": -10.1, "ωB97M-V on a cluster": -7.4}, "spread_in_decades": 2.0}]}, {"of": "From the adsorbed complex over the saddle. The molecule can desorb instead, so this doesn't rank gases by how readily they react.", "rates": [{"celsius": 400, "log10_per_second": {"r²SCAN+rVV10": -6.5, "CCSD(T) on a cluster": -8.8, "HSE06-D3(BJ)": -6.3, "rev-vdW-DF2": -4.6, "RPBE": null, "ωB97M-V on a cluster": -8.6}, "spread_in_decades": 4.2}, {"celsius": 600, "log10_per_second": {"r²SCAN+rVV10": -2.0, "CCSD(T) on a cluster": -3.8, "HSE06-D3(BJ)": -1.8, "rev-vdW-DF2": -0.5, "RPBE": null, "ωB97M-V on a cluster": -3.7}, "spread_in_decades": 3.3}, {"celsius": 800, "log10_per_second": {"r²SCAN+rVV10": null, "CCSD(T) on a cluster": -0.6, "HSE06-D3(BJ)": 1.0, "rev-vdW-DF2": 2.0, "RPBE": null, "ωB97M-V on a cluster": -0.5}}, {"celsius": 1000, "log10_per_second": {"r²SCAN+rVV10": null, "CCSD(T) on a cluster": 1.5, "HSE06-D3(BJ)": 2.9, "rev-vdW-DF2": null, "RPBE": null, "ωB97M-V on a cluster": 1.6}}]}, {"of": "Backwards from the path's end over the saddle. The molecule can desorb instead, so this doesn't rank gases by how readily they react.", "rates": [{"celsius": 400, "log10_per_second": {"r²SCAN+rVV10": -3.4, "CCSD(T) on a cluster": null, "HSE06-D3(BJ)": -4.6, "rev-vdW-DF2": -2.4, "RPBE": null, "ωB97M-V on a cluster": -5.6}}]}]}, "notes": ["HSE06-D3(BJ)'s exact exchange is on VASP's coarser grid (PRECFOCK = Fast). "], "states": {"about": "All of these are r²SCAN+rVV10's, unless a key names another method. An atom's number is its place in the cell, and a bonded neighbour is any atom within about 1.3 times the sum of the covalent radii, which at a saddle can be a mere contact. Energies count from the surface before the step, with any arriving gas far away. An imaginary wavenumber is from DFT's curvature along a direction that the optimiser's model gave, so its size is roughly a lower limit. Stiff vibrations are the harmonic ones above 1300 cm⁻¹, of the atoms around the reacting bonds alone. A slab's gap and edges are those of the whole thin slab at its k-points, surface states and underside included, so they aren't the material's own. Those points omit Γ, so they can overstate even the slab's gap, and serve only to compare states. Where a molecule has no bound empty level, its LUMO is a state of its box. The dipole is the whole cell's, and is positive where its positive end is on top. Bader's charges are left out where their basins were doubtful, and on a slab with covalent bonds between like atoms, where their signs can mislead. Hirshfeld's are on another scale, and are usually several times smaller. ", "in_order": [{"state": "the surface before the step", "is": "a minimum", "lengths_Å": {"Si5–H89": 1.5}, "stiff_vibrations_per_cm": [2142], "bonded_neighbours_Å": {"Si5": "H89 1.50, Si18 2.35, Si17 2.35, Si14 2.35", "H89": "Si5 1.50"}, "hirshfeld_charges_e": {"Si5": 0.06, "H89": -0.07}, "gap_eV": {"r²SCAN+rVV10": 1.26, "HSE06-D3(BJ)": 1.68}, "band_edges_from_the_vacuum_eV": {"r²SCAN+rVV10": {"highest_filled": -5.0, "lowest_empty": -3.74}, "HSE06-D3(BJ)": {"highest_filled": -5.24, "lowest_empty": -3.56}}, "dipole_e_Å": 0.0}, {"state": "the arriving gas", "is": "a molecule of SiCl₄", "lengths_Å": {"Si91–Cl92": 2.02}, "bonded_neighbours_Å": {"Si91": "Cl92 2.02, Cl93 2.02, Cl94 2.02, Cl95 2.02", "Cl92": "Si91 2.02"}, "hirshfeld_charges_e": {"Si91": 0.34, "Cl92": -0.09}, "homo_lumo_gap_eV": {"r²SCAN+rVV10": 7.12, "HSE06-D3(BJ)": 7.91}}, {"state": "the adsorbed complex", "is": "a minimum off the path, the lowest that was found with the gas whole, which may lie at another site", "energy_eV": -0.28, "lengths_Å": {"Si91–Cl92": 2.02, "Si91–H85": 3.03, "Cl95–H85": 3.03}, "stiff_vibrations_per_cm": [2146], "bonded_neighbours_Å": {"H85": "Si6 1.49", "Si91": "Cl93 2.02, Cl92 2.02, Cl95 2.02, Cl94 2.02", "Cl92": "Si91 2.02", "Cl95": "Si91 2.02"}, "hirshfeld_charges_e": {"H85": -0.09, "Si91": 0.35, "Cl92": -0.06, "Cl95": -0.06}, "gap_eV": {"r²SCAN+rVV10": 1.26, "HSE06-D3(BJ)": 1.68}, "dipole_e_Å": 0.01}, {"state": "the path's start", "is": "a minimum", "energy_eV": -0.2, "lengths_Å": {"Si91–Si5": 5.06, "Cl92–H89": 2.92, "Si91–Cl92": 2.02, "Si5–H89": 1.49}}, {"state": "the saddle", "is": "a saddle", "energy_eV": 2.39, "lengths_Å": {"Si91–Si5": 2.89, "Cl92–H89": 1.78, "Si91–Cl92": 2.79, "Si5–H89": 1.82}, "angles_deg": {"Cl92–Si91–Si5": 73, "H89–Si5–Si91": 32, "Si91–Cl92–H89": 35, "Si5–H89–Cl92": 140}, "imaginary_wavenumber_per_cm": 751, "stiff_vibrations_per_cm": [1435], "bonded_neighbours_Å": {"Si5": "H89 1.82, Si17 2.36, Si18 2.36, Si14 2.36, Si91 2.89", "H89": "Si91 1.67, Si5 1.82", "Si91": "H89 1.67, Cl95 2.02, Cl94 2.02, Cl93 2.05, Si5 2.89", "Cl92": "none"}, "hirshfeld_charges_e": {"Si5": 0.07, "H89": -0.04, "Si91": 0.33, "Cl92": -0.17}, "gap_eV": {"r²SCAN+rVV10": 1.24, "HSE06-D3(BJ)": 1.66}, "dipole_e_Å": -0.31}, {"state": "the path's end", "is": "a minimum", "energy_eV": 0.35, "lengths_Å": {"Si91–Si5": 2.36, "Cl92–H89": 1.28, "Si91–Cl92": 4.64, "Si5–H89": 4.83}, "stiff_vibrations_per_cm": [2874], "bonded_neighbours_Å": {"Si5": "Si18 2.36, Si14 2.36, Si17 2.36, Si91 2.36", "H89": "Cl92 1.28", "Si91": "Cl93 2.04, Cl95 2.05, Cl94 2.06, Si5 2.36", "Cl92": "H89 1.28"}, "hirshfeld_charges_e": {"Si5": -0.01, "H89": 0.07, "Si91": 0.27, "Cl92": -0.09}, "gap_eV": {"r²SCAN+rVV10": 1.26, "HSE06-D3(BJ)": 1.68}, "dipole_e_Å": -0.25}, {"state": "the surface after the step", "is": "a minimum", "lengths_Å": {"Si91–Si5": 2.36}, "bonded_neighbours_Å": {"Si5": "Si14 2.35, Si18 2.36, Si17 2.36, Si91 2.36", "Si91": "Cl94 2.05, Cl95 2.05, Cl93 2.05, Si5 2.36"}, "hirshfeld_charges_e": {"Si5": -0.01, "Si91": 0.27}, "gap_eV": {"r²SCAN+rVV10": 1.26, "HSE06-D3(BJ)": 1.68}, "band_edges_from_the_vacuum_eV": {"r²SCAN+rVV10": {"highest_filled": -5.32, "lowest_empty": -4.06}, "HSE06-D3(BJ)": {"highest_filled": -5.58, "lowest_empty": -3.9}}, "dipole_e_Å": -0.2}, {"state": "the leaving gas", "is": "a molecule of HCl", "lengths_Å": {"Cl92–H89": 1.28}, "stiff_vibrations_per_cm": [2977], "bonded_neighbours_Å": {"H89": "Cl92 1.28", "Cl92": "H89 1.28"}, "hirshfeld_charges_e": {"H89": 0.11, "Cl92": -0.11}, "homo_lumo_gap_eV": {"r²SCAN+rVV10": 7.79, "HSE06-D3(BJ)": 8.3}}]}, "structures": {"about": "Positions in Å of the reacting groups and the atoms that hold them, with the vacuum along +z. The slab is periodic in its plane, so two bonded atoms may be printed a cell apart. The minima and saddles are r²SCAN+rVV10's.", "the path's start": "Si5 1.92 5.55 17.63; Si14 1.93 3.33 16.89; Si17 0.00 6.66 16.89; Si18 3.85 6.66 16.88; H89 1.92 5.55 19.12; Si91 1.88 5.46 22.69; Cl92 3.34 4.69 21.52; Cl93 0.46 6.33 21.54; Cl94 1.04 3.97 23.77; Cl95 2.68 6.84 23.93", "the saddle": "Si5 1.90 5.56 17.67; Si14 1.93 3.30 16.98; Si17 -0.05 6.69 16.98; Si18 3.87 6.67 16.97; H89 2.58 5.17 19.31; Si91 1.61 5.73 20.54; Cl92 3.99 4.35 20.05; Cl93 -0.16 6.76 20.49; Cl94 1.09 4.02 21.49; Cl95 2.84 7.02 21.50", "the path's end": "Si5 1.92 5.55 17.68; Si14 1.92 3.32 16.93; Si17 -0.01 6.66 16.93; Si18 3.86 6.66 16.93; H89 4.46 3.55 21.27; Si91 1.92 5.57 20.04; Cl92 5.71 3.25 21.38; Cl93 0.26 6.46 20.82; Cl94 1.96 3.67 20.84; Cl95 3.54 6.53 20.84"}, "run_times": ["relaxations with the learned potential PET-MAD and D3(BJ) (90 atoms): 23 s on 8 vCPUs (AMD EPYC).", "search for the step's paths with the learned potential PET-MAD and D3(BJ), 2 runs (95 atoms): 2,441 to 5,131 s each on 16 vCPUs (Intel Xeon).", "search for the lowest product with the learned potential PET-MAD and D3(BJ) (95 atoms): 158 s on 16 vCPUs (AMD EPYC).", "single points of a molecule or a capped cluster in HSE06-D3(BJ), ωB97M-V, r²SCAN+rVV10, in a triple-zeta basis, in PySCF, 7 runs (2 to 19 atoms): 5 to 248 s each on 8 vCPUs (AMD EPYC, Intel Xeon).", "CCSD(T) of a molecule or a capped cluster in a triple-zeta basis, with MP2 in a quadruple-zeta one, in PySCF, 3 runs (2 to 14 atoms): 5 to 53 s each on 8 vCPUs (AMD EPYC).", "CCSD(T) of a molecule or a capped cluster in a triple-zeta basis, with MP2 in a quadruple-zeta one, in PySCF, 4 runs (17 to 19 atoms): 523 to 989 s each on 16 vCPUs (AMD EPYC, Intel Xeon)."]}